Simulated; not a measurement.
{"formula": "InSe", "space_group": "C2/m", "property": "self-trapping of a carrier as a small polaron", "of": {"carrier": "electron"}, "method": {"name": "r²SCAN+rVV10 supercell at one k-point, searched from several distortions in PBEsol, with the carrier's self-interaction avoided by taking its energy from an orbital of the distorted, neutral cell and its forces from a run with a twentieth of it", "program": "VASP 6.6.1, with our DFT code for the permittivities", "known_error": "In 34 cases in oxides and halides, of which only three were free holes, it agreed with measurement on whether a carrier traps itself."}, "notes": ["A starting distortion around a single atom was calculated for In, and for no other element.", "The remaining notes are on the crystal's structure and ground state.", "The gap in r²SCAN+rVV10 is typically 20 to 30% too narrow, by our tests."], "caution": "The crystal's structure or ground state is in some doubt; see the notes after the results.", "values": {"trapping_energy_eV": 0.0}, "structure": {"cell": {"a": 11.752, "b": 4.106, "c": 4.711, "beta": 110.35}, "sites": [["In", "4i", 0.1131, 0, 0.4644], ["Se", "4i", 0.3424, 0, 0.8506]], "relaxed_in": "r²SCAN+rVV10", "starting_structure": "a calculated one from the Materials Project"}, "ground_state": {"method": "r²SCAN+rVV10", "program": "our DFT code", "energy_above_hull_meV_per_atom": 14, "magnetic_order": "none"}, "notes_on_the_results": {"notes": ["The supercell has 48 atoms, and its images lie 11.1 Å apart. In that cell, at one mean-value k-point, away from Γ, VASP relaxed four starting distortions with PBEsol, in which none bound the electron, and then the likeliest of them with r²SCAN+rVV10. In r²SCAN+rVV10, at that k-point, the undistorted cell's lowest empty orbital is 52% on In and 48% on Se, counting only what lies within spheres about the atoms, which would miss much of it if it is s-like.", "No self-trapped electron was found. From the likeliest starting structure it spread too far to count as localised in both functionals, even when the forces that it exerts on the atoms were artificially increased. So the trapping energy is given as 0. A large polaron, wider than the cell, isn't ruled out.", "The remaining notes are on the crystal's structure and ground state.", "The crystal lies 14 meV per atom above another structure of this formula, one from the Materials Project in space group R3m."]}, "run_times": {"this_property": ["Our DFT code, r²SCAN single point, 2 runs (4 atoms): 6 s (100 k-points) and 10 s (360 k-points) on 4 vCPUs (AMD EPYC).", "Our DFT code, r²SCAN single point with band energies, 4 runs (4 atoms, 100 k-points): from 6 s (bands at 11 k-points) to 10 s (bands at 156 k-points) on 4 vCPUs (AMD EPYC), summing to 31 s.", "Our DFT code, r²SCAN DFPT Γ-point phonons, permittivity and Born charges with their ground state (4 atoms, 147 k-points, 784-point k-mesh for the density and further k-points of its own for the field's response): 34 s on 16 vCPUs (AMD EPYC)."]}}